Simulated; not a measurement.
{"material": "amorphous Ta₀.₇La₀.₃O₁.₆N₀.₄ on GaN", "family": "amorphous insulators on GaN and silicon carbide", "design": {"channel": "GaN", "host": "Ta", "guest": "La", "share": 0.3, "nitrogen": 0.2}, "what": "one periodic stack of amorphous Ta₀.₇La₀.₃O₁.₆N₀.₄ and GaN(0001), with two interfaces", "formula": "Ga120La10Ta23H18N135O59", "method": "Quenched from the melt with the learned potential PET-MAD, and partly relaxed in r²SCAN with the channel's inner planes held. The barriers use this stack's line-up, HSE06 edges for the channel, and dielectric-dependent PBE0 edges for the vibrating glass. The channel is two mirrored halves, whose backs are capped with hydrogen and face each other across a gap.", "check_against_measurements": {"summary": "Barriers for holes were compared with 18 photoemission values from three groups, mostly of simple oxides on GaN. A change of insulator within one group's values was 0.63 eV off, against 1.03 eV for predicting no change, but among the metal oxides alone it was hardly better than predicting no change. Barriers for electrons failed the same check (1.6 eV off, no better than no change), and oxynitrides, the interface's own dipole and the other properties are unchecked.", "properties": {"barrier for holes": {"bar": "missed, with an error in a change of 0.63 eV, where 0.5 was allowed and predicting no change gives 1.03", "least_change_taken_as_resolved": "0.65 eV"}}, "failed": {"barrier for electrons": "an error in a change of 1.63 eV, against a bar of 0.50 and 1.60 for predicting no change"}}, "known_limit": "Against 12 measured cases on GaN and SiC, ten of this method's conduction edges were within about 0.8 eV, as often high as low. MgO's was about 3 eV too low, and that of an oxide of Al and Ti 1.5 eV too high. So a change in the barrier for electrons between insulators was no better than predicting none.", "caveats": ["By our own rule, a cell is partly crystallised if its cations' strongest Bragg peak is over half a perfect crystal's. Glassy ones have 0.15 to 0.4 of it, and some lie between.", "The hybrid's gaps of these glasses can miss those of real films by about 2 eV either way. Silica's is 9.9 eV against a measured 8.9 (Afanas'ev and Stesmans, 2000), and MgO's barriers on GaN are 2.3 eV for holes and 0.1 for electrons, against a measured 1.2 and 2.8 (Supardan and colleagues, 2019)."], "against_photoemission": "This very pair wasn't compared. In the check's Ta₂O₅ on GaN, the insulator's conduction edge over the channel's valence edge is 0.78 eV above one group's measured value, and the barrier for holes is 0.44 eV above one group's measured value. Nitrogen moves the valence edge, and this design may miss by another amount.", "quench_ps": 13.8, "partly_crystallised": false, "strongest_bragg_peak_of_the_cations": 0.249, "barriers_ev": {"electrons": 0.534, "holes": 0.561}, "r2scan_gap_at_one_k_point_ev": 2.297, "largest_force_left_ev_angstrom": 0.229, "structure_from_learned_potential": {"lattice_angstrom": [[9.567, 5.524, 0.0], [-9.567, 5.524, 0.0], [0.0, 0.0, 45.398]], "sites_fractional": [["Ga", 0.0048, 0.501, 0.6184], ["Ga", 0.1668, 0.8301, 0.6192], ["Ga", 0.0013, 0.9985, 0.6224], ["Ga", 0.168, 0.3348, 0.6187], ["Ga", 0.3362, 0.6681, 0.6178], ["Ga", 0.3361, 0.1708, 0.6188], ["Ga", 0.5013, 0.5008, 0.6141], ["Ga", 0.6695, 0.8351, 0.6153], ["Ga", 0.5005, 0.9988, 0.6193], ["Ga", 0.6626, 0.3273, 0.6202], ["Ga", 0.831, 0.6625, 0.617], ["Ga", 0.8338, 0.1681, 0.6188], ["N", 0.1692, 0.6683, 0.6038], ["N", 0.3299, 0.0003, 0.6054], ["N", 0.1656, 0.1653, 0.6059], ["N", 0.3331, 0.5003, 0.6034], ["N", 0.5014, 0.8329, 0.6036], ["N", 0.501, 0.3331, 0.6033], ["N", 0.6691, 0.6667, 0.6026], ["N", 0.8393, 0.0021, 0.6047], ["N", 0.6659, 0.1646, 0.6039], ["N", 0.8333, 0.4965, 0.6054], ["N", 0.9995, 0.8314, 0.6054], ["N", 0.0031, 0.3344, 0.6043], ["Ga", 0.1668, 0.6671, 0.5609], ["Ga", 0.3328, 1.0, 0.5617], ["Ga", 0.1661, 0.166, 0.5619], ["Ga", 0.3324, 0.4999, 0.5605], ["Ga", 0.4997, 0.8336, 0.5607], ["Ga", 0.5005, 0.3323, 0.5606], ["Ga", 0.6675, 0.6669, 0.5598], ["Ga", 0.8355, 0.0014, 0.5614], ["Ga", 0.6665, 0.1663, 0.5614], ["Ga", 0.833, 0.4987, 0.5615], ["Ga", 0.0004, 0.8339, 0.5617], ["Ga", 0.0004, 0.3333, 0.5612], ["N", 0.0, 0.5, 0.5467], ["N", 0.1667, 0.8333, 0.5467], ["N", 0.0, 0.0, 0.5467], ["N", 0.1667, 0.3333, 0.5467], ["N", 0.3333, 0.6667, 0.5467], ["N", 0.3333, 0.1667, 0.5467], ["N", 0.5, 0.5, 0.5467], ["N", 0.6667, 0.8333, 0.5467], ["N", 0.5, 0.0, 0.5467], ["N", 0.6667, 0.3333, 0.5467], ["N", 0.8333, 0.6667, 0.5467], ["N", 0.8333, 0.1667, 0.5467], ["Ga", 0.0, 0.5, 0.5036], ["Ga", 0.1667, 0.8333, 0.5036], ["Ga", 0.0, 0.0, 0.5036], ["Ga", 0.1667, 0.3333, 0.5036], ["Ga", 0.3333, 0.6667, 0.5036], ["Ga", 0.3333, 0.1667, 0.5036], ["Ga", 0.5, 0.5, 0.5036], ["Ga", 0.6667, 0.8333, 0.5036], ["Ga", 0.5, 0.0, 0.5036], ["Ga", 0.6667, 0.3333, 0.5036], ["Ga", 0.8333, 0.6667, 0.5036], ["Ga", 0.8333, 0.1667, 0.5036], ["N", 0.1667, 0.6667, 0.4895], ["N", 0.3333, 1.0, 0.4895], ["N", 0.1667, 0.1667, 0.4895], ["N", 0.3333, 0.5, 0.4895], ["N", 0.5, 0.8333, 0.4895], ["N", 0.5, 0.3333, 0.4895], ["N", 0.6667, 0.6667, 0.4895], ["N", 0.8333, 1.0, 0.4895], ["N", 0.6667, 0.1667, 0.4895], ["N", 0.8333, 0.5, 0.4895], ["N", 0.0, 0.8333, 0.4895], ["N", 1.0, 0.3333, 0.4895], ["Ga", 0.1667, 0.6667, 0.4464], ["Ga", 0.3333, 1.0, 0.4464], ["Ga", 0.1667, 0.1667, 0.4464], ["Ga", 0.3333, 0.5, 0.4464], ["Ga", 0.5, 0.8333, 0.4464], ["Ga", 0.5, 0.3333, 0.4464], ["Ga", 0.6667, 0.6667, 0.4464], ["Ga", 0.8333, 1.0, 0.4464], ["Ga", 0.6667, 0.1667, 0.4464], ["Ga", 0.8333, 0.5, 0.4464], ["Ga", 0.0, 0.8333, 0.4464], ["Ga", 1.0, 0.3333, 0.4464], ["N", 0.0, 0.5, 0.4323], ["N", 0.1667, 0.8333, 0.4323], ["N", 0.0, 0.0, 0.4323], ["N", 0.1667, 0.3333, 0.4323], ["N", 0.3333, 0.6667, 0.4323], ["N", 0.3333, 0.1667, 0.4323], ["N", 0.5, 0.5, 0.4323], ["N", 0.6667, 0.8333, 0.4323], ["N", 0.5, 0.0, 0.4323], ["N", 0.6667, 0.3333, 0.4323], ["N", 0.8333, 0.6667, 0.4323], ["N", 0.8333, 0.1667, 0.4323], ["Ga", 0.0, 0.5, 0.3892], ["Ga", 0.1667, 0.8333, 0.3892], ["Ga", 0.0, 0.0, 0.3892], ["Ga", 0.1667, 0.3333, 0.3892], ["Ga", 0.3333, 0.6667, 0.3892], ["Ga", 0.3333, 0.1667, 0.3892], ["Ga", 0.5, 0.5, 0.3892], ["Ga", 0.6667, 0.8333, 0.3892], ["Ga", 0.5, 0.0, 0.3892], ["Ga", 0.6667, 0.3333, 0.3892], ["Ga", 0.8333, 0.6667, 0.3892], ["Ga", 0.8333, 0.1667, 0.3892], ["N", 0.1667, 0.6667, 0.3751], ["N", 0.3333, 1.0, 0.3751], ["N", 0.1667, 0.1667, 0.3751], ["N", 0.3333, 0.5, 0.3751], ["N", 0.5, 0.8333, 0.3751], ["N", 0.5, 0.3333, 0.3751], ["N", 0.6667, 0.6667, 0.3751], ["N", 0.8333, 1.0, 0.3751], ["N", 0.6667, 0.1667, 0.3751], ["N", 0.8333, 0.5, 0.3751], ["N", 0.0, 0.8333, 0.3751], ["N", 1.0, 0.3333, 0.3751], ["H", 0.3333, 1.0, 0.3526], ["H", 0.1667, 0.1667, 0.3526], ["H", 0.3333, 0.5, 0.3526], ["H", 0.5, 0.8333, 0.3526], ["H", 0.6667, 0.6667, 0.3526], ["H", 0.6667, 0.1667, 0.3526], ["H", 0.8333, 0.5, 0.3526], ["H", 0.0, 0.8333, 0.3526], ["H", 1.0, 0.3333, 0.3526], ["Ga", 0.9948, 0.4971, 0.9965], ["Ga", 0.1663, 0.8332, 0.0008], ["Ga", 0.0024, 0.0011, 0.0007], ["Ga", 0.1649, 0.3346, 0.9994], ["Ga", 0.3237, 0.6578, 0.0002], ["Ga", 0.3311, 0.1686, 0.0001], ["Ga", 0.5012, 0.5003, 0.9981], ["Ga", 0.6642, 0.8297, 0.0028], ["Ga", 0.5, 0.0058, 0.9981], ["Ga", 0.668, 0.3331, 0.0024], ["Ga", 0.838, 0.6719, 0.999], ["Ga", 0.8358, 0.1649, 0.0034], ["N", 0.1612, 0.6634, 0.0135], ["N", 0.3339, 0.0022, 0.0134], ["N", 0.1648, 0.1691, 0.0145], ["N", 0.3341, 0.4987, 0.014], ["N", 0.4938, 0.8318, 0.0119], ["N", 0.5004, 0.3335, 0.014], ["N", 0.6671, 0.6643, 0.0139], ["N", 0.8324, 0.9965, 0.0153], ["N", 0.667, 0.1644, 0.015], ["N", 0.8347, 0.503, 0.0136], ["N", 0.0016, 0.8352, 0.015], ["N", 0.9999, 0.3349, 0.014], ["Ga", 0.1653, 0.6657, 0.0567], ["Ga", 0.3336, 0.0006, 0.0568], ["Ga", 0.1664, 0.1673, 0.0572], ["Ga", 0.3338, 0.4996, 0.0569], ["Ga", 0.4984, 0.8333, 0.0566], ["Ga", 0.4998, 0.3336, 0.057], ["Ga", 0.6668, 0.6651, 0.057], ["Ga", 0.8339, 0.9995, 0.058], ["Ga", 0.6662, 0.166, 0.0577], ["Ga", 0.8348, 0.5012, 0.0567], ["Ga", 0.9999, 0.8333, 0.0574], ["Ga", 0.0011, 0.3349, 0.0571], ["N", 0.0, 0.5, 0.0713], ["N", 0.1667, 0.8333, 0.0713], ["N", 0.0, 0.0, 0.0713], ["N", 0.1667, 0.3333, 0.0713], ["N", 0.3333, 0.6667, 0.0713], ["N", 0.3333, 0.1667, 0.0713], ["N", 0.5, 0.5, 0.0713], ["N", 0.6667, 0.8333, 0.0713], ["N", 0.5, 0.0, 0.0713], ["N", 0.6667, 0.3333, 0.0713], ["N", 0.8333, 0.6667, 0.0713], ["N", 0.8333, 0.1667, 0.0713], ["Ga", 0.0, 0.5, 0.1144], ["Ga", 0.1667, 0.8333, 0.1144], ["Ga", 0.0, 0.0, 0.1144], ["Ga", 0.1667, 0.3333, 0.1144], ["Ga", 0.3333, 0.6667, 0.1144], ["Ga", 0.3333, 0.1667, 0.1144], ["Ga", 0.5, 0.5, 0.1144], ["Ga", 0.6667, 0.8333, 0.1144], ["Ga", 0.5, 0.0, 0.1144], ["Ga", 0.6667, 0.3333, 0.1144], ["Ga", 0.8333, 0.6667, 0.1144], ["Ga", 0.8333, 0.1667, 0.1144], ["N", 0.1667, 0.6667, 0.1285], ["N", 0.3333, 1.0, 0.1285], ["N", 0.1667, 0.1667, 0.1285], ["N", 0.3333, 0.5, 0.1285], ["N", 0.5, 0.8333, 0.1285], ["N", 0.5, 0.3333, 0.1285], ["N", 0.6667, 0.6667, 0.1285], ["N", 0.8333, 1.0, 0.1285], ["N", 0.6667, 0.1667, 0.1285], ["N", 0.8333, 0.5, 0.1285], ["N", 0.0, 0.8333, 0.1285], ["N", 1.0, 0.3333, 0.1285], ["Ga", 0.1667, 0.6667, 0.1716], ["Ga", 0.3333, 1.0, 0.1716], ["Ga", 0.1667, 0.1667, 0.1716], ["Ga", 0.3333, 0.5, 0.1716], ["Ga", 0.5, 0.8333, 0.1716], ["Ga", 0.5, 0.3333, 0.1716], ["Ga", 0.6667, 0.6667, 0.1716], ["Ga", 0.8333, 1.0, 0.1716], ["Ga", 0.6667, 0.1667, 0.1716], ["Ga", 0.8333, 0.5, 0.1716], ["Ga", 0.0, 0.8333, 0.1716], ["Ga", 1.0, 0.3333, 0.1716], ["N", 0.0, 0.5, 0.1857], ["N", 0.1667, 0.8333, 0.1857], ["N", 0.0, 0.0, 0.1857], ["N", 0.1667, 0.3333, 0.1857], ["N", 0.3333, 0.6667, 0.1857], ["N", 0.3333, 0.1667, 0.1857], ["N", 0.5, 0.5, 0.1857], ["N", 0.6667, 0.8333, 0.1857], ["N", 0.5, 0.0, 0.1857], ["N", 0.6667, 0.3333, 0.1857], ["N", 0.8333, 0.6667, 0.1857], ["N", 0.8333, 0.1667, 0.1857], ["Ga", 0.0, 0.5, 0.2288], ["Ga", 0.1667, 0.8333, 0.2288], ["Ga", 0.0, 0.0, 0.2288], ["Ga", 0.1667, 0.3333, 0.2288], ["Ga", 0.3333, 0.6667, 0.2288], ["Ga", 0.3333, 0.1667, 0.2288], ["Ga", 0.5, 0.5, 0.2288], ["Ga", 0.6667, 0.8333, 0.2288], ["Ga", 0.5, 0.0, 0.2288], ["Ga", 0.6667, 0.3333, 0.2288], ["Ga", 0.8333, 0.6667, 0.2288], ["Ga", 0.8333, 0.1667, 0.2288], ["N", 0.1667, 0.6667, 0.2429], ["N", 0.3333, 1.0, 0.2429], ["N", 0.1667, 0.1667, 0.2429], ["N", 0.3333, 0.5, 0.2429], ["N", 0.5, 0.8333, 0.2429], ["N", 0.5, 0.3333, 0.2429], ["N", 0.6667, 0.6667, 0.2429], ["N", 0.8333, 1.0, 0.2429], ["N", 0.6667, 0.1667, 0.2429], ["N", 0.8333, 0.5, 0.2429], ["N", 0.0, 0.8333, 0.2429], ["N", 1.0, 0.3333, 0.2429], ["H", 0.3333, 1.0, 0.2654], ["H", 0.1667, 0.1667, 0.2654], ["H", 0.3333, 0.5, 0.2654], ["H", 0.5, 0.8333, 0.2654], ["H", 0.6667, 0.6667, 0.2654], ["H", 0.6667, 0.1667, 0.2654], ["H", 0.8333, 0.5, 0.2654], ["H", 0.0, 0.8333, 0.2654], ["H", 1.0, 0.3333, 0.2654], ["O", 0.8333, 0.1431, 0.9613], ["O", 0.494, 0.6996, 0.8849], ["Ta", 0.6669, 0.0033, 0.8698], ["O", 0.8151, 0.8545, 0.776], ["N", 0.1932, 0.1069, 0.7979], ["O", 0.2373, 0.3937, 0.9048], ["Ta", 0.4922, 0.5368, 0.8602], ["O", 0.7065, 0.2792, 0.9049], ["Ta", 0.695, 0.1721, 0.9401], ["O", 0.3167, 0.6564, 0.6582], ["O", 0.602, 0.3291, 0.7269], ["O", 0.3096, 0.1908, 0.9605], ["N", 0.0572, 0.8071, 0.846], ["Ta", 0.3518, 0.3586, 0.681], ["O", 0.3382, 0.0672, 0.8389], ["O", 0.2084, 0.3526, 0.6598], ["O", 0.6456, 0.3129, 0.6598], ["O", 0.9676, 0.7029, 0.905], ["N", 0.4975, 0.4916, 0.9563], ["N", 0.225, 0.6779, 0.8999], ["N", 0.5178, 0.52, 0.7105], ["O", 0.9454, 0.3663, 0.8318], ["O", 0.6928, 0.3242, 0.9619], ["Ta", 0.2446, 0.8251, 0.7519], ["La", 0.6092, 0.8086, 0.7956], ["O", 0.1282, 0.7841, 0.6618], ["N", 0.3248, 0.9124, 0.7945], ["N", 0.6425, 0.1506, 0.8509], ["O", 0.4926, 0.8731, 0.8368], ["O", 0.0169, 0.013, 0.7403], ["Ta", 0.3429, 0.3457, 0.9377], ["O", 0.0502, 0.8027, 0.7219], ["O", 0.2819, 0.7994, 0.7108], ["La", 0.1249, 0.3331, 0.8592], ["O", 0.9458, 0.3699, 0.7668], ["O", 0.1642, 0.9873, 0.9078], ["O", 0.6681, 0.8314, 0.9608], ["O", 0.4329, 0.3472, 0.775], ["N", 0.0076, 0.9708, 0.6645], ["La", 0.8144, 0.345, 0.6908], ["O", 0.8413, 0.1776, 0.6585], ["O", 0.6111, 0.6368, 0.8306], ["O", 0.8117, 0.771, 0.7095], ["O", 0.1764, 0.3578, 0.958], ["Ta", 0.5119, 0.045, 0.8126], ["O", 0.6698, 0.1177, 0.7094], ["Ta", 0.3485, 0.7276, 0.8652], ["Ta", 0.1722, 0.9249, 0.8135], ["Ta", 0.8212, 0.315, 0.8638], ["O", 0.2883, 0.245, 0.7154], ["Ta", 0.0357, 0.8634, 0.9356], ["O", 0.6345, 0.0315, 0.7894], ["O", 0.3625, 0.219, 0.6601], ["O", 0.4165, 0.7935, 0.7551], ["La", 0.9419, 0.5283, 0.7933], ["O", 0.1603, 0.8459, 0.9601], ["N", 0.2605, 0.5306, 0.7138], ["N", 0.7736, 0.5869, 0.7596], ["O", 0.0509, 0.8142, 0.7797], ["La", 0.3851, 0.1023, 0.8896], ["O", 0.0276, 0.5226, 0.7148], ["O", 0.2941, 0.6333, 0.9586], ["O", 0.4504, 0.3167, 0.9085], ["O", 0.5108, 0.6122, 0.7633], ["O", 0.1415, 0.6447, 0.7665], ["Ta", 0.1802, 0.6289, 0.6857], ["O", 0.8716, 0.1762, 0.8738], ["Ta", 0.1909, 0.1427, 0.7511], ["O", 0.5477, 0.2311, 0.8049], ["O", 0.2818, 0.0247, 0.7448], ["Ta", 0.8962, 0.7829, 0.7509], ["La", 0.8013, 0.0262, 0.6947], ["O", 0.8599, 0.871, 0.9097], ["Ta", 0.5805, 0.4602, 0.7461], ["N", 0.0026, 0.4798, 0.9552], ["La", 0.4613, 0.0889, 0.6953], ["Ta", 0.3823, 0.2449, 0.8113], ["Ta", 0.049, 0.6429, 0.875], ["La", 0.8338, 0.7732, 0.862], ["O", 0.1788, 0.6664, 0.8427], ["O", 0.6443, 0.5713, 0.8849], ["O", 0.8141, 0.6617, 0.6611], ["Ta", 0.8195, 0.964, 0.9392], ["O", 0.9741, 0.2515, 0.7134], ["O", 0.3224, 0.55, 0.8481], ["O", 0.0259, 0.5082, 0.659], ["O", 0.1649, 0.3029, 0.7592], ["O", 0.4581, 0.9235, 0.8867], ["La", 0.4623, 0.8166, 0.9321], ["Ta", 0.6486, 0.6703, 0.6812], ["O", 0.677, 0.8164, 0.6559], ["O", 0.4723, 0.9796, 0.6581], ["Ta", 0.437, 0.6619, 0.731], ["O", 0.7504, 0.9213, 0.8479], ["N", 0.3798, 0.3434, 0.8457], ["Ta", 0.1446, 0.4971, 0.9323], ["N", 0.5221, 0.0353, 0.9557], ["N", 0.7021, 0.0145, 0.9132], ["O", 0.012, 0.4426, 0.8899], ["O", 0.5823, 0.7827, 0.7058], ["La", 0.7079, 0.499, 0.9281], ["O", 0.8559, 0.513, 0.861], ["Ta", 0.9881, 0.8114, 0.6812], ["O", 0.51, 0.5168, 0.6559], ["O", 0.8608, 0.6904, 0.9583], ["N", 0.989, 0.9905, 0.9589], ["Ta", 0.0778, 0.3934, 0.738]]}, "structure_after_r2scan": {"lattice_angstrom": [[9.567, 5.524, 0.0], [-9.567, 5.524, 0.0], [0.0, 0.0, 45.398]], "sites_fractional": [["Ga", 0.004, 0.5001, 0.6184], ["Ga", 0.1665, 0.8287, 0.6193], ["Ga", 0.0007, 0.9971, 0.6222], ["Ga", 0.1678, 0.3332, 0.6189], ["Ga", 0.3351, 0.6662, 0.6177], ["Ga", 0.3356, 0.1692, 0.6181], ["Ga", 0.5009, 0.4994, 0.6142], ["Ga", 0.6689, 0.8337, 0.6153], ["Ga", 0.4986, 0.9978, 0.6189], ["Ga", 0.6629, 0.3265, 0.6199], ["Ga", 0.8307, 0.6614, 0.6171], ["Ga", 0.8329, 0.1658, 0.6191], ["N", 0.1687, 0.667, 0.6037], ["N", 0.3284, 0.9989, 0.6047], ["N", 0.165, 0.1643, 0.6056], ["N", 0.3328, 0.4989, 0.6034], ["N", 0.5007, 0.8316, 0.6037], ["N", 0.5011, 0.3324, 0.6031], ["N", 0.6687, 0.6654, 0.6025], ["N", 0.8384, 0.0006, 0.6046], ["N", 0.6655, 0.1631, 0.6039], ["N", 0.8332, 0.4959, 0.6051], ["N", 0.9994, 0.8299, 0.6052], ["N", 0.0026, 0.3331, 0.6046], ["Ga", 0.1667, 0.6671, 0.5609], ["Ga", 0.3324, 0.9997, 0.5615], ["Ga", 0.1659, 0.1659, 0.5619], ["Ga", 0.3323, 0.4998, 0.5606], ["Ga", 0.4997, 0.8335, 0.5608], ["Ga", 0.5006, 0.3324, 0.5605], ["Ga", 0.6675, 0.6668, 0.5599], ["Ga", 0.8354, 0.0012, 0.5615], ["Ga", 0.6665, 0.1661, 0.5614], ["Ga", 0.8331, 0.4988, 0.5615], ["Ga", 0.0004, 0.8337, 0.5617], ["Ga", 0.0004, 0.3332, 0.5614], ["N", 0.0, 0.5, 0.5467], ["N", 0.1667, 0.8333, 0.5467], ["N", 0.0, 0.0, 0.5467], ["N", 0.1667, 0.3333, 0.5467], ["N", 0.3333, 0.6667, 0.5467], ["N", 0.3333, 0.1667, 0.5467], ["N", 0.5, 0.5, 0.5467], ["N", 0.6667, 0.8333, 0.5467], ["N", 0.5, 0.0, 0.5467], ["N", 0.6667, 0.3333, 0.5467], ["N", 0.8333, 0.6667, 0.5467], ["N", 0.8333, 0.1667, 0.5467], ["Ga", 0.0, 0.5, 0.5036], ["Ga", 0.1667, 0.8333, 0.5036], ["Ga", 0.0, 0.0, 0.5036], ["Ga", 0.1667, 0.3333, 0.5036], ["Ga", 0.3333, 0.6667, 0.5036], ["Ga", 0.3333, 0.1667, 0.5036], ["Ga", 0.5, 0.5, 0.5036], ["Ga", 0.6667, 0.8333, 0.5036], ["Ga", 0.5, 0.0, 0.5036], ["Ga", 0.6667, 0.3333, 0.5036], ["Ga", 0.8333, 0.6667, 0.5036], ["Ga", 0.8333, 0.1667, 0.5036], ["N", 0.1667, 0.6667, 0.4895], ["N", 0.3333, 1.0, 0.4895], ["N", 0.1667, 0.1667, 0.4895], ["N", 0.3333, 0.5, 0.4895], ["N", 0.5, 0.8333, 0.4895], ["N", 0.5, 0.3333, 0.4895], ["N", 0.6667, 0.6667, 0.4895], ["N", 0.8333, 1.0, 0.4895], ["N", 0.6667, 0.1667, 0.4895], ["N", 0.8333, 0.5, 0.4895], ["N", 0.0, 0.8333, 0.4895], ["N", 1.0, 0.3333, 0.4895], ["Ga", 0.1667, 0.6667, 0.4464], ["Ga", 0.3333, 1.0, 0.4464], ["Ga", 0.1667, 0.1667, 0.4464], ["Ga", 0.3333, 0.5, 0.4464], ["Ga", 0.5, 0.8333, 0.4464], ["Ga", 0.5, 0.3333, 0.4464], ["Ga", 0.6667, 0.6667, 0.4464], ["Ga", 0.8333, 1.0, 0.4464], ["Ga", 0.6667, 0.1667, 0.4464], ["Ga", 0.8333, 0.5, 0.4464], ["Ga", 0.0, 0.8333, 0.4464], ["Ga", 1.0, 0.3333, 0.4464], ["N", 0.0, 0.5, 0.4323], ["N", 0.1667, 0.8333, 0.4323], ["N", 0.0, 0.0, 0.4323], ["N", 0.1667, 0.3333, 0.4323], ["N", 0.3333, 0.6667, 0.4323], ["N", 0.3333, 0.1667, 0.4323], ["N", 0.5, 0.5, 0.4323], ["N", 0.6667, 0.8333, 0.4323], ["N", 0.5, 0.0, 0.4323], ["N", 0.6667, 0.3333, 0.4323], ["N", 0.8333, 0.6667, 0.4323], ["N", 0.8333, 0.1667, 0.4323], ["Ga", 0.0, 0.5, 0.3892], ["Ga", 0.1667, 0.8333, 0.3892], ["Ga", 0.0, 0.0, 0.3892], ["Ga", 0.1667, 0.3333, 0.3892], ["Ga", 0.3333, 0.6667, 0.3892], ["Ga", 0.3333, 0.1667, 0.3892], ["Ga", 0.5, 0.5, 0.3892], ["Ga", 0.6667, 0.8333, 0.3892], ["Ga", 0.5, 0.0, 0.3892], ["Ga", 0.6667, 0.3333, 0.3892], ["Ga", 0.8333, 0.6667, 0.3892], ["Ga", 0.8333, 0.1667, 0.3892], ["N", 0.1667, 0.6667, 0.3751], ["N", 0.3333, 1.0, 0.3751], ["N", 0.1667, 0.1667, 0.3751], ["N", 0.3333, 0.5, 0.3751], ["N", 0.5, 0.8333, 0.3751], ["N", 0.5, 0.3333, 0.3751], ["N", 0.6667, 0.6667, 0.3751], ["N", 0.8333, 1.0, 0.3751], ["N", 0.6667, 0.1667, 0.3751], ["N", 0.8333, 0.5, 0.3751], ["N", 0.0, 0.8333, 0.3751], ["N", 1.0, 0.3333, 0.3751], ["H", 0.3333, 1.0, 0.3526], ["H", 0.1667, 0.1667, 0.3526], ["H", 0.3333, 0.5, 0.3526], ["H", 0.5, 0.8333, 0.3526], ["H", 0.6667, 0.6667, 0.3526], ["H", 0.6667, 0.1667, 0.3526], ["H", 0.8333, 0.5, 0.3526], ["H", 0.0, 0.8333, 0.3526], ["H", 1.0, 0.3333, 0.3526], ["Ga", 0.9955, 0.4985, 0.9963], ["Ga", 0.1661, 0.8346, 0.0006], ["Ga", 0.0032, 0.0028, 0.0005], ["Ga", 0.1653, 0.3364, 0.9991], ["Ga", 0.3238, 0.66, 0.9998], ["Ga", 0.3314, 0.1709, 0.9998], ["Ga", 0.5016, 0.5022, 0.9978], ["Ga", 0.6653, 0.8317, 0.0025], ["Ga", 0.5002, 0.0075, 0.9973], ["Ga", 0.6683, 0.3348, 0.0021], ["Ga", 0.8385, 0.6735, 0.9992], ["Ga", 0.8362, 0.1668, 0.0033], ["N", 0.1617, 0.6652, 0.0134], ["N", 0.3343, 0.0041, 0.0131], ["N", 0.1657, 0.1714, 0.0144], ["N", 0.3343, 0.5007, 0.0138], ["N", 0.4945, 0.8335, 0.0118], ["N", 0.5009, 0.3352, 0.0139], ["N", 0.6676, 0.6662, 0.0139], ["N", 0.833, 0.9985, 0.0152], ["N", 0.6672, 0.1659, 0.0148], ["N", 0.8353, 0.5044, 0.0136], ["N", 0.0021, 0.8369, 0.0151], ["N", 0.0007, 0.3365, 0.014], ["Ga", 0.1652, 0.6658, 0.0566], ["Ga", 0.3338, 0.0009, 0.0566], ["Ga", 0.1665, 0.1677, 0.0571], ["Ga", 0.3337, 0.4998, 0.0567], ["Ga", 0.4983, 0.8336, 0.0564], ["Ga", 0.4998, 0.3339, 0.0569], ["Ga", 0.6668, 0.6654, 0.057], ["Ga", 0.834, 0.9998, 0.0579], ["Ga", 0.666, 0.166, 0.0576], ["Ga", 0.8349, 0.5014, 0.0567], ["Ga", 1.0, 0.8335, 0.0574], ["Ga", 0.0013, 0.3351, 0.057], ["N", 0.0, 0.5, 0.0713], ["N", 0.1667, 0.8333, 0.0713], ["N", 0.0, 0.0, 0.0713], ["N", 0.1667, 0.3333, 0.0713], ["N", 0.3333, 0.6667, 0.0713], ["N", 0.3333, 0.1667, 0.0713], ["N", 0.5, 0.5, 0.0713], ["N", 0.6667, 0.8333, 0.0713], ["N", 0.5, 0.0, 0.0713], ["N", 0.6667, 0.3333, 0.0713], ["N", 0.8333, 0.6667, 0.0713], ["N", 0.8333, 0.1667, 0.0713], ["Ga", 0.0, 0.5, 0.1144], ["Ga", 0.1667, 0.8333, 0.1144], ["Ga", 0.0, 0.0, 0.1144], ["Ga", 0.1667, 0.3333, 0.1144], ["Ga", 0.3333, 0.6667, 0.1144], ["Ga", 0.3333, 0.1667, 0.1144], ["Ga", 0.5, 0.5, 0.1144], ["Ga", 0.6667, 0.8333, 0.1144], ["Ga", 0.5, 0.0, 0.1144], ["Ga", 0.6667, 0.3333, 0.1144], ["Ga", 0.8333, 0.6667, 0.1144], ["Ga", 0.8333, 0.1667, 0.1144], ["N", 0.1667, 0.6667, 0.1285], ["N", 0.3333, 1.0, 0.1285], ["N", 0.1667, 0.1667, 0.1285], ["N", 0.3333, 0.5, 0.1285], ["N", 0.5, 0.8333, 0.1285], ["N", 0.5, 0.3333, 0.1285], ["N", 0.6667, 0.6667, 0.1285], ["N", 0.8333, 1.0, 0.1285], ["N", 0.6667, 0.1667, 0.1285], ["N", 0.8333, 0.5, 0.1285], ["N", 0.0, 0.8333, 0.1285], ["N", 1.0, 0.3333, 0.1285], ["Ga", 0.1667, 0.6667, 0.1716], ["Ga", 0.3333, 1.0, 0.1716], ["Ga", 0.1667, 0.1667, 0.1716], ["Ga", 0.3333, 0.5, 0.1716], ["Ga", 0.5, 0.8333, 0.1716], ["Ga", 0.5, 0.3333, 0.1716], ["Ga", 0.6667, 0.6667, 0.1716], ["Ga", 0.8333, 1.0, 0.1716], ["Ga", 0.6667, 0.1667, 0.1716], ["Ga", 0.8333, 0.5, 0.1716], ["Ga", 0.0, 0.8333, 0.1716], ["Ga", 1.0, 0.3333, 0.1716], ["N", 0.0, 0.5, 0.1857], ["N", 0.1667, 0.8333, 0.1857], ["N", 0.0, 0.0, 0.1857], ["N", 0.1667, 0.3333, 0.1857], ["N", 0.3333, 0.6667, 0.1857], ["N", 0.3333, 0.1667, 0.1857], ["N", 0.5, 0.5, 0.1857], ["N", 0.6667, 0.8333, 0.1857], ["N", 0.5, 0.0, 0.1857], ["N", 0.6667, 0.3333, 0.1857], ["N", 0.8333, 0.6667, 0.1857], ["N", 0.8333, 0.1667, 0.1857], ["Ga", 0.0, 0.5, 0.2288], ["Ga", 0.1667, 0.8333, 0.2288], ["Ga", 0.0, 0.0, 0.2288], ["Ga", 0.1667, 0.3333, 0.2288], ["Ga", 0.3333, 0.6667, 0.2288], ["Ga", 0.3333, 0.1667, 0.2288], ["Ga", 0.5, 0.5, 0.2288], ["Ga", 0.6667, 0.8333, 0.2288], ["Ga", 0.5, 0.0, 0.2288], ["Ga", 0.6667, 0.3333, 0.2288], ["Ga", 0.8333, 0.6667, 0.2288], ["Ga", 0.8333, 0.1667, 0.2288], ["N", 0.1667, 0.6667, 0.2429], ["N", 0.3333, 1.0, 0.2429], ["N", 0.1667, 0.1667, 0.2429], ["N", 0.3333, 0.5, 0.2429], ["N", 0.5, 0.8333, 0.2429], ["N", 0.5, 0.3333, 0.2429], ["N", 0.6667, 0.6667, 0.2429], ["N", 0.8333, 1.0, 0.2429], ["N", 0.6667, 0.1667, 0.2429], ["N", 0.8333, 0.5, 0.2429], ["N", 0.0, 0.8333, 0.2429], ["N", 1.0, 0.3333, 0.2429], ["H", 0.3333, 1.0, 0.2654], ["H", 0.1667, 0.1667, 0.2654], ["H", 0.3333, 0.5, 0.2654], ["H", 0.5, 0.8333, 0.2654], ["H", 0.6667, 0.6667, 0.2654], ["H", 0.6667, 0.1667, 0.2654], ["H", 0.8333, 0.5, 0.2654], ["H", 0.0, 0.8333, 0.2654], ["H", 1.0, 0.3333, 0.2654], ["O", 0.8352, 0.1481, 0.9614], ["O", 0.5025, 0.7072, 0.8843], ["Ta", 0.675, 0.0077, 0.8695], ["O", 0.7975, 0.8556, 0.7688], ["N", 0.1991, 0.1054, 0.7982], ["O", 0.243, 0.4051, 0.9051], ["Ta", 0.4994, 0.541, 0.8603], ["O", 0.7072, 0.2826, 0.9046], ["Ta", 0.6961, 0.1747, 0.9398], ["O", 0.3128, 0.6531, 0.6579], ["O", 0.6097, 0.332, 0.7257], ["O", 0.3135, 0.1968, 0.9603], ["N", 0.0707, 0.8174, 0.8492], ["Ta", 0.3529, 0.3549, 0.6807], ["O", 0.3474, 0.0735, 0.8396], ["O", 0.2082, 0.3482, 0.6597], ["O", 0.6497, 0.3135, 0.6594], ["O", 0.964, 0.7029, 0.905], ["N", 0.5003, 0.4983, 0.956], ["N", 0.2311, 0.6879, 0.8994], ["N", 0.5172, 0.5165, 0.7108], ["O", 0.9571, 0.3658, 0.8323], ["O", 0.6926, 0.3256, 0.9619], ["Ta", 0.2723, 0.8302, 0.7521], ["La", 0.6083, 0.8048, 0.7949], ["O", 0.1243, 0.7804, 0.6613], ["N", 0.3312, 0.9153, 0.7954], ["N", 0.6565, 0.156, 0.8501], ["O", 0.5009, 0.8789, 0.8366], ["O", 0.0302, 0.0137, 0.7415], ["Ta", 0.3444, 0.3515, 0.9376], ["O", 0.0427, 0.8003, 0.7217], ["O", 0.2832, 0.7976, 0.7099], ["La", 0.1339, 0.34, 0.8584], ["O", 0.9622, 0.378, 0.7687], ["O", 0.1652, 0.9885, 0.9086], ["O", 0.6732, 0.8375, 0.9608], ["O", 0.4297, 0.3289, 0.7732], ["N", 0.0034, 0.9677, 0.664], ["La", 0.8134, 0.3391, 0.6913], ["O", 0.838, 0.1694, 0.6587], ["O", 0.62, 0.6393, 0.8307], ["O", 0.8094, 0.7683, 0.7087], ["O", 0.1769, 0.3606, 0.9577], ["Ta", 0.5205, 0.0505, 0.813], ["O", 0.6634, 0.1092, 0.7082], ["Ta", 0.356, 0.7342, 0.8644], ["Ta", 0.1767, 0.9246, 0.8141], ["Ta", 0.8322, 0.3204, 0.8644], ["O", 0.2961, 0.2365, 0.7145], ["Ta", 0.034, 0.8636, 0.9357], ["O", 0.6336, 0.031, 0.7879], ["O", 0.363, 0.2171, 0.659], ["O", 0.4254, 0.7866, 0.7553], ["La", 0.9446, 0.5304, 0.7953], ["O", 0.1573, 0.8439, 0.9601], ["N", 0.2595, 0.5246, 0.7135], ["N", 0.7748, 0.5841, 0.7603], ["O", 0.0285, 0.8134, 0.7854], ["La", 0.3881, 0.1027, 0.8913], ["O", 0.0298, 0.5165, 0.7149], ["O", 0.2944, 0.6386, 0.9582], ["O", 0.4471, 0.3213, 0.9076], ["O", 0.5057, 0.5965, 0.7645], ["O", 0.1378, 0.6626, 0.7661], ["Ta", 0.1782, 0.6269, 0.6856], ["O", 0.8813, 0.1824, 0.8752], ["Ta", 0.2037, 0.1434, 0.7519], ["O", 0.5579, 0.2378, 0.8055], ["O", 0.2905, 0.0178, 0.7447], ["Ta", 0.8994, 0.782, 0.7517], ["La", 0.7969, 0.0175, 0.6958], ["O", 0.8626, 0.8756, 0.9102], ["Ta", 0.5828, 0.4558, 0.7467], ["N", 0.0025, 0.4821, 0.955], ["La", 0.4575, 0.0895, 0.695], ["Ta", 0.3875, 0.2434, 0.8123], ["Ta", 0.0585, 0.6549, 0.8748], ["La", 0.8398, 0.7762, 0.8626], ["O", 0.1856, 0.6695, 0.842], ["O", 0.6521, 0.5755, 0.885], ["O", 0.8129, 0.6592, 0.6604], ["Ta", 0.825, 0.9721, 0.9394], ["O", 0.9652, 0.2424, 0.7146], ["O", 0.3336, 0.5596, 0.8474], ["O", 0.0226, 0.5067, 0.659], ["O", 0.1726, 0.3008, 0.7577], ["O", 0.4674, 0.9297, 0.8864], ["La", 0.4701, 0.8154, 0.9314], ["Ta", 0.6495, 0.6682, 0.6813], ["O", 0.6769, 0.8128, 0.6556], ["O", 0.4573, 0.9762, 0.657], ["Ta", 0.4385, 0.6436, 0.7306], ["O", 0.7591, 0.9268, 0.8473], ["N", 0.3825, 0.3501, 0.8447], ["Ta", 0.1447, 0.5022, 0.9318], ["N", 0.5231, 0.0355, 0.9548], ["N", 0.7083, 0.0214, 0.9132], ["O", 0.0163, 0.4497, 0.891], ["O", 0.5744, 0.7734, 0.7047], ["La", 0.7114, 0.5032, 0.9282], ["O", 0.8702, 0.5196, 0.858], ["Ta", 0.9858, 0.81, 0.6812], ["O", 0.509, 0.5132, 0.6558], ["O", 0.8598, 0.6926, 0.9587], ["N", 0.9936, 0.9952, 0.9589], ["Ta", 0.0781, 0.386, 0.738]]}, "definitions": "The barrier for holes is the channel's valence edge less the insulator's, and that for electrons is the insulator's conduction edge less the channel's. By our own rule, the glass's valence edge passes over one filled level for every 20 anions, which in oxides usually puts it 0.2 to 0.7 eV under the highest, and with nitrogen can put it further. Its conduction edge passes over up to as many empty levels that are spread over fewer than ten atoms.", "run_times": ["r²SCAN and HSE06 on the channel's crystal (4 atoms): 11 s on 16 vCPUs (Intel Xeon).", "melt, quench and vibrations of the glass with PET-MAD, 6 runs (99 atoms): 1,516 to 1,708 s each on 4 vCPUs (AMD EPYC).", "r²SCAN relaxation of the glass in the DFT code, 6 runs (99 atoms): 224 to 492 s each on 16 vCPUs (AMD EPYC, Intel Xeon).", "levels of the glass in the DFT code, once with HSE06 and twice with dielectric-dependent PBE0, 6 runs (99 atoms): 242 to 679 s each on 16 vCPUs (AMD EPYC, Intel Xeon).", "melt and quench of the insulator on the channel with PET-MAD, 10 runs (275 atoms): 923 to 1,655 s each on 16 vCPUs (AMD EPYC, Intel Xeon).", "r²SCAN relaxation of the stack in the DFT code, 10 runs (365 atoms): 432 to 1,088 s each on 16 vCPUs (Intel Xeon)."]}